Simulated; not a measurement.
{"formula": "PdAgSn", "space_group": "P4/nmm", "property": "optical response and colour of a metal", "method": {"name": "r²SCAN", "program": "dft", "known_error": "In our tests on 21 metals, its reflectance near 633 nm missed the measured one by 4 percentage points in the median, but by 19 to 28 in copper, TiN and AuAl₂, and in an earlier test by 38 in VN."}, "notes": ["The spectrum is that of independent particles, without local fields or spin–orbit coupling. The free electrons' damping isn't calculated, but taken as 0.1 eV. The transitions between bands are smeared by 0.1 eV, and their lifetimes, which would smooth peaks and dips, are left out.", "A reflectance is a flat surface's at normal incidence, and the colour is that of its mirror reflection in daylight. They and ε are means over polarisations. The film is free-standing and has that mean ε, and the sunlight is AM1.5G. The sphere is far smaller than the wavelength, and a value for a range is a mean over photon energy.", "r²SCAN puts the filled d bands of Ag too high, so any transitions from them begin too low, in a true metal by some tenths of an eV.", "The lowest plasmon is taken as the first energy at which ε₁ rises through zero with an ε₂ under 2, or under 5 if that zero is sharp. The strongest peak of energy loss can lie far higher. Over 8 eV ε₁ often grazes zero, so the plasmon can be many eV wide, and another zero could have counted. Its energy hasn't been tested against measurement."], "structure": {"origin_choice": 2, "cell": {"a": 3.556, "c": 8.73}, "sites": [["Pd", "2c", 0.25, 0.25, 0.091], ["Ag", "2c", 0.25, 0.25, 0.4254], ["Sn", "2c", 0.25, 0.25, 0.774]], "relaxed_in": "r²SCAN", "starting_structure": "a calculated one from the Alexandria database"}, "values": {"unscreened_plasma_energy_of_free_electrons_eV": 6.95, "least_unscreened_plasma_energy_over_polarisations_eV": 6.37, "polarisation_of_plasmon_and_onset": "across c", "lowest_plasmon_eV": 9.4, "interband_onset_eV": null, "reflectance_percent": {"450 nm": 55, "550 nm": 53, "633 nm": 63, "650 nm": 66}, "permittivity_at_633_nm": {"ε1": -8.5, "ε2": 11}, "interband_ε2": {"0.5 eV": 60, "0.75 eV": 20, "1 eV": 19, "1.25 eV": 22, "1.5 eV": 18, "2 eV": 10, "3 eV": 9.6, "5 eV": 6.6}, "plasmonic_quality_−ε1/ε2_at_633_nm": 0.8, "colour_CIELAB": {"L*": 79, "a*": 5, "b*": 0, "C*": 5}, "sunlight_absorbed_by_an_opaque_piece_percent": 30, "daylight_through_a_10_nm_film_percent": 34, "width_of_hyperbolic_range_eV": 0.0, "absorption_of_a_small_sphere_in_water_um2_per_um3": {"400 to 700 nm": 21, "700 to 1350 nm": 4.0}, "mean_interband_ε2_from_800_to_2500_nm": 23}, "ground_state": {"method": "r²SCAN", "program": "dft", "energy_above_hull_meV_per_atom": 122, "magnetic_order": "none"}, "notes_on_the_results": {"notes": ["The free electrons' plasma energy is 6.95 eV (7.2 across c and 6.4 along c). The plasmon is given for light polarised across c, where the crystal conducts best. With the transitions between bands, the lowest plasmon lies at 9.40 eV, where that polarisation's ε₁ rises through zero and ε₂, with the free electrons' part, is 2.0.", "For light polarised across c, the ε₂ of the transitions between bands is already over 1 at 0.3 eV, the lowest energy that is looked at, so no onset is given. A clear window, in which it stays under 1 just above the plasmon, is looked for only where the plasmon lies under 5 eV.", "At 633 nm, by axis, ε is −11 + 12i across c and −4.4 + 8.0i along c. Depending on the polarisation, it reflects 68% across c and 54% along c, a contrast of 14 points.", "The absorption of a small sphere of it in water has no strong, clear peak between 0.5 and 5 eV, but rises to 79 μm² per μm³ by 5 eV. The sphere's plasmon needs ε₁ near −3.5 and a small ε₂.", "From 2.20 eV to 2.83 eV, ε₁ is negative for one polarisation and positive for another. But to count as hyperbolic it has to be larger in size than ε₂ in both, and no such range is 0.05 eV wide. Within that stretch it comes nearest at 2.56 eV, where ε is −7.6 + 12i across c and 1.8 + 12i along c."]}, "run_times": {"this_property": ["r²SCAN single point with independent-particle optics (6 atoms, 576 k-points, 95 bands, k·p interpolation between the k-points): 1.9 min on 4 vCPUs (Intel Xeon)."]}}